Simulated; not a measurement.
{"formula": "NiPdPtGa", "space_group": "F-43m", "property": "Bader charges", "method": {"name": "r²SCAN, with Bader's analysis of the density", "program": "our DFT code", "known_error": "In our tests on over 100 crystals, our DFT code's and VASP's mean charges of an element differed by 0.01 e in the median, and by about 0.3 e at most, in perchlorates, where our DFT code's match a calculation with all the electrons."}, "notes": ["A Bader charge is not an oxidation state: in a salt it's usually smaller, and in an alloy it also counts how the atoms share the space.", "Our own script averages the atoms' charges, and gives any maximum of the density on a bond between two like atoms of a non-metal or metalloid to those atoms.", "Electrons between the atoms, as in an electride, count as an atom's unless the density has a maximum there.", "The values leave out spin–orbit coupling."], "caution": "The crystal's structure or ground state is in some doubt; see the notes after the results.", "structure": {"cell": {"a": 6.015}, "sites": [["Ni", "4a", 0, 0, 0], ["Pd", "4c", 0.25, 0.25, 0.25], ["Pt", "4d", 0.75, 0.75, 0.75], ["Ga", "4b", 0.5, 0.5, 0.5]], "relaxed_in": "r²SCAN", "starting_structure": "a calculated one from the Alexandria database"}, "values": {"mean_charges_e": {"Ni": 0.29, "Pd": -0.3, "Pt": -0.79, "Ga": 0.8}, "mean_basin_volumes_Å3": {"Ni": 10.5, "Pd": 15.2, "Pt": 18.2, "Ga": 10.6}}, "ground_state": {"method": "r²SCAN", "program": "our DFT code", "energy_above_hull_meV_per_atom": 69, "magnetic_order": "antiferromagnetic"}, "notes_on_the_results": {"notes": ["The remaining notes are on the crystal's structure and ground state.", "DFT often gives a metal weak moments that the real one lacks, so this one's may not be real."]}, "run_times": {"this_property": ["Our DFT code, r²SCAN single point with Bader charges (8 atoms, 2,048 k-points, spin-polarised): 29 s on 16 vCPUs (AMD EPYC)."]}}